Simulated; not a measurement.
{"formula": "TiTaN2", "space_group": "P4/mmm", "property": "core-level shift in X-ray photoemission", "of": {"line": "Ta 4f", "reference": "tantalum, in space group 229"}, "method": {"name": "r²SCAN without spin–orbit coupling, with a core electron lifted to the Fermi level on one atom in a supercell of 64 atoms, and the valence electrons relaxed (ΔSCF). Our own script subtracts the reference crystal's result", "program": "VASP 6.6.1", "known_error": "In our tests on 43 lines of metals it missed the measured shifts by 0.3 eV on average, and Pd's and Pt's in intermetallics were about 0.6 too high."}, "notes": ["A positive shift is a higher binding energy than the reference's. The initial-state part is from the level's depth in the ground state, and the screening part is positive where the hole is screened less well than in the reference. Satellites, vibrations and surfaces are left out.", "The level's depth is from the crystal's own cell, and the screening part from two runs of the supercell with the same settings, with the hole and without. There the hole's atom is a species of its own, and the others may have softer PAW files.", "The reference was calculated at its measured structure."], "structure": {"cell": {"a": 3.061, "c": 4.31}, "sites": [["Ti", "1a", 0, 0, 0], ["Ta", "1d", 0.5, 0.5, 0.5], ["N", "1b", 0, 0, 0.5], ["N", "1c", 0.5, 0.5, 0]], "relaxed_in": "r²SCAN", "starting_structure": "an ordered model of a disordered alloy, made by putting other elements into a structure from the Materials Project or the Crystallography Open Database and relaxing it with the learned potential PET-OMat"}, "values": {"binding_energy_from_the_fermi_level_eV": 23.93, "binding_energy_shift_eV": 2.33, "initial_state_part_eV": 2.41, "screening_part_eV": -0.08, "counted_from": "the Fermi level", "reference_counted_from": "the Fermi level"}, "ground_state": {"method": "r²SCAN", "program": "our DFT code", "energy_above_hull_meV_per_atom": 154, "magnetic_order": "none"}, "run_times": {"this_property": ["VASP, r²SCAN ground state with its core levels, 2 runs: 19 s (1 atom, 23×23×23 k-mesh) and 55 s (4 atoms, 4,950 k-points) on 16 vCPUs (AMD EPYC).", "VASP, r²SCAN ΔSCF core-level binding energy from a ground state and a core-hole run, 2 runs: 5.0 min (27 atoms, 4×4×4 k-mesh) and 14 min (64 atoms, 36 k-points) on 16 vCPUs (Intel Xeon).", "Together these used 5.4 vCPU-hours.", "Its runs, timed or not, include those on its reference."]}}